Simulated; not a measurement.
{"formula": "AgTa4Se6S2", "space_group": "C2/m", "property": "orbital make-up of the electronic states", "method": {"name": "r²SCAN+rVV10, with Löwdin's projections of the states", "program": "our DFT code", "known_error": "In our tests on 61 crystals, our DFT code and VASP agreed within 0.05 eV on a centre and 1 point on a share nine times in ten, but another choice of orbitals often changes a share by 10 to 60% of itself, and typically moves a centre by 0.1 eV, or by 0.3 for an early metal's d and 0.7 for a metal's p."}, "notes": ["Our DFT code projects the states on free atoms' orbitals, made orthogonal by Löwdin's method, and our own script averages over energy, so counts and shares are approximate.", "A shell's centre is the mean energy of the middle 80% of its filled states, over all its element's atoms, and its marks are the means around their 10% and 90% points. Its count includes its share of the bonds, so a formally empty shell has one too.", "Energies are from the Fermi level, and states are counted down to −12 eV, or −17 for Ta 5d, Se 4p and S 3p. A shell may have gaps between its marks, so its centre is a mean and needn't be a level. Weight in a distant band can pull a mark far out, and the centre too.", "Densities of states are of both spins, and are converged to about 5%, except beside narrow peaks and in dips. Those at the Fermi level are averaged over about 0.1 eV, so beside a steep edge they take in its tail.", "The rest of the states lies in shells that aren't named, such as most elements' outer s, or in no orbital, as between the atoms. Most metals' empty p shells aren't projected on, so their neighbours' counts and shares take in part of that weight.", "These states are calculated without spin–orbit coupling, which would split Se 4p and Ta 5d."], "values": {"filled_shells": {"Ag 4d": {"electrons_per_atom": 9.8, "centre_eV": -4.15, "lower_mark_eV": -5.4, "upper_mark_eV": -2.5}, "Ta 5d": {"electrons_per_atom": 3.9, "centre_eV": null, "lower_mark_eV": null, "upper_mark_eV": -0.3}, "Se 4p": {"electrons_per_atom": 4.4, "centre_eV": -3.46, "lower_mark_eV": -5.8, "upper_mark_eV": -1.4}, "S 3p": {"electrons_per_atom": 4.4, "centre_eV": -3.78, "lower_mark_eV": -5.6, "upper_mark_eV": -1.7}}, "states_at_the_fermi_level_per_eV_per_atom": 0.34, "mean_states_per_eV_per_atom_in_ranges_from_the_fermi_level": {"−1.5 to 0 eV": 0.45, "−0.3 to 0 eV": 0.47, "0 to 0.3 eV": 0.31, "0 to 1.5 eV": 0.16}, "shares_at_the_fermi_level_percent": {"Ta 5d": 72, "Se 4p": 14, "S 3p": 7, "Ag 4d": 1, "the rest": 6}, "states_at_the_fermi_level_per_eV_per_atom_of_its_element": {"Ag 4d": 0.053, "Ta 5d": 0.8, "Se 4p": 0.11, "S 3p": 0.15}}, "structure": {"cell": {"a": 27.243, "b": 3.444, "c": 5.969, "beta": 102.45}, "sites": [["Ag", "2a", 0, 0, 0], ["Ta", "4i", 0.1352, 0, 0.1591], ["Ta", "4i", 0.3649, 0, 0.3793], ["Se", "4i", 0.069, 0, 0.4164], ["Se", "4i", 0.3051, 0, 0.9716], ["Se", "4i", 0.4255, 0, 0.0932], ["S", "4i", 0.1922, 0, 0.5323]], "relaxed_in": "r²SCAN+rVV10", "starting_structure": "a calculated one, made by putting other elements into a structure from the Materials Project or the Crystallography Open Database and relaxing it with the learned potential PET-OMat"}, "ground_state": {"method": "r²SCAN+rVV10", "program": "our DFT code", "energy_above_hull_meV_per_atom": 21, "magnetic_order": "none"}, "notes_on_the_results": {"notes": ["Part of Ta 5d lies far down, among the s bands, which pull its lower mark down to −9.0 eV, and can pull its centre too, which comes out at −3.04 eV, so neither is given as a value.", "Within 1.5 eV of the Fermi level the density of states, per eV and atom and averaged over about 0.1 eV, is highest (0.69) at −0.35 eV. It stays above half of that from −0.68 to −0.03 eV. Unaveraged, it is under 0.002, as in a gap or a very light band, from about +1.27 to +1.47 eV."]}, "run_times": {"this_property": ["Our DFT code, r²SCAN+rVV10 single point with density of states (13 atoms, 600 k-points, 3,971-point k-mesh for the density of states): 2.2 min on 16 vCPUs (AMD EPYC)."]}}